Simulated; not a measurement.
{"title": "On fluorinated monoclinic HfO₂(-111), with 18.3 F per nm², one Hf atom takes 4 hfac in exchange for the surface's halide", "sort": "ligand exchange", "process": "A model of a step in thermal atomic layer etching. Materials and reagents are varied systematically, so this pair needn't be a known or workable etch.", "surface": "fluorinated monoclinic HfO₂(-111), with 18.3 F per nm². The reacting atom is one of the top Hf atoms, chosen for its bonds to F. As prepared it has 5 F and 3 O as neighbours, of which 1 F is terminal. But the starting surface here is a rebuilt form that a search found, 1.19 eV below the prepared one in r²SCAN+rVV10, in which the Hf atom has already come out onto the surface, 6.3 Å from its site, and has 6 F as neighbours. An O and an F have also traded sites 8 Å from that atom, which gives 0.2 eV of that gain.", "notation": "Each energy is that of its equation's right side less the left, so it's negative where energy is released. What isn't in square brackets is a gas. hfac is hexafluoroacetylacetonate.", "series": [{"series": "On fluorides and fluorinated surfaces, a metal atom takes 4 hfac in exchange for the surface's halide", "what_changes": "the surface", "here": "fluorinated monoclinic HfO₂(-111), with 18.3 F per nm²"}, {"series": "On surfaces of HfO₂ that end in a halide, a metal atom takes 4 hfac in exchange for the surface's halide", "what_changes": "the face or the site", "here": "fluorinated monoclinic HfO₂(-111), with 18.3 F per nm²"}, {"series": "On fluorinated monoclinic HfO₂(-111), with 18.3 F per nm², one Hf atom takes 4 of an anionic ligand in exchange for the surface's halide", "what_changes": "the ligand", "here": "hfac"}, {"series": "On fluorinated monoclinic HfO₂(-111), with 18.3 F per nm², one Hf atom takes one hfac after another", "what_changes": "their number", "here": 4}, {"series": "On fluorides and fluorinated surfaces, a metal atom takes as many hfac as its valence", "what_changes": "the surface", "here": "fluorinated monoclinic HfO₂(-111), with 18.3 F per nm²"}], "method": {"slab": "The slab was cut from the bulk crystal, with 3 trilayers, of which the lowest is held. Some of the top layer's O were each exchanged for two F, at places that were sought with the learned potential PET-MAD and ranked in r²SCAN+rVV10. That layer is an oxyfluoride, with about a quarter of the F below the surface. Its back has the same ending, which is held too. For this record DFT relaxed all but the 48 held atoms of the slab's 132 (Hf₃₆O₄₈F₄₈), in a periodic cell of 11.87 by 12.09 Å at 114° (1.31 nm²) that is 30 Å high.", "dft": "Plane-wave PAW DFT in our DFT code, with a cutoff of 570 eV (around which the plane waves fade out), the Γ point alone, Gaussian smearing of 0.02 eV and a dipole correction. Each gas is one molecule in a box, at the same cutoff. Structures were converged on r²SCAN+rVV10's own forces, to 0.03 eV/Å unless a doubt says otherwise, by our optimiser, in which a learned potential only chooses the next point. Each energy is then a single point with a search for lower electronic states, magnetic ones included. The values in HSE06-D3(BJ), rev-vdW-DF2, RPBE and ωB97M-V are such single points on r²SCAN+rVV10's structures, and not those methods' own minima or saddles. RPBE has no dispersion term, so can put a state that dispersion binds, as it does a large adsorbed molecule, far too high.", "search": "Each changed surface was searched with the potential PET-MAD-S 1.6, learned from r²SCAN without spin, with D3(BJ) added, in 432 to 816 relaxations from random starts, short hot dynamics, ligands placed anew and hops of anions. Only forms in which every ligand is whole and bonded to the reacting atom, and no other metal atom has moved by over 1.6 Å, were counted. Those counts include a deeper search, from new starts and with more moves of anions, for the starting surface, the surface with 3 hfac on its Hf atom and 3 F fewer, the surface with 4 hfac on its Hf atom and 4 F fewer and the surface without its Hf atom and 4 F. The prepared surface stays the start unless DFT puts another form over 0.1 eV lower. A further search began from a form of the state before that DFT had relaxed. More starts were then made from these states' forms and their relatives' (with other ligands, or more or fewer, on this slab or a like one), and most were first relaxed and ranked with a second learned potential. Such a start led DFT to the given form of [the starting surface], [the surface with 3 hfac on its Hf atom and 3 F fewer] and [the surface without its Hf atom and 4 F]. This record's counts and times leave out that ranking, and the starts that weren't kept. Molecules' shapes and spins were searched with the learned potential OrbMol-v2. DFT relaxed the lowest one or few of each, and its own lowest is given. A lower form may exist."}, "known_errors": ["This sort missed our check against the temperatures at which chlorosilanes and TiCl₄ begin to etch fluoride powders, which tests only an order. Over 17 cases, the energy of an atom's whole removal from one flat face in r²SCAN+rVV10 put 28 of 38 like pairs (74%) in the measured order, where the mark was 75% and chance gives 50%. Those cases rest on seven slabs, and no other ligand or sort of surface was tested.", "A search with twice the effort and another seed led DFT to a form of one of the changed surfaces over 0.1 eV lower in 11 of 46 repeated cases (by up to 1.33 eV). Those repeats were made without any deeper search. On halides, slabs with 1.5 to 2.1 times the atoms changed 12 cases' energies by 0.076 eV on average (2.1% of their mean size), and by at most 0.22. VASP, on the same structures and where it found the same total moments, changed 26 cases' energies by 0.035 eV on average (1.3% of their mean size), and by at most 0.18. A finer k-mesh changed 24 cases' energies by 0.007 eV on average (0.2% of their mean size), and by at most 0.08.", "With two or more ligands on the atom, one search alone can miss a far lower form. ", "Molecules and crystals passed our check of the changes between like cases, against measured or tabulated enthalpies, which include the vibrations that these energies lack. r²SCAN+rVV10's mean errors, with their shares of the enthalpies' mean size, were 0.17 eV (5%) for 19 sublimations of halides, 0.10 eV (9%) for 13 gaseous dimers and adducts, 0.31 eV (33%) for 9 gas reactions that each exchange two to four F for Cl (half of it from InF₃ alone) and 0.33 eV (35%) for 4 reactions that form gaseous acetylacetonates. In the first two groups its values mostly lie above the enthalpies. On r²SCAN+rVV10's structures the four shares were 4, 8, 50 and 52% in HSE06-D3(BJ); 11, 10, 39 and 46% in rev-vdW-DF2; 43, 42, 41 and 53% in RPBE; 4, 5, 35 and 24% in ωB97M-V.", "Energies are electronic ones, extrapolated to no smearing, with no zero-point, thermal or entropy terms and no spin–orbit coupling. They hold for this slab and coverage, and the slab's size wasn't varied for this case.", "These are differences between minima. No barrier was calculated, nor any decomposition of the ligands, and each gas is the one written molecule, though some would condense or form larger ones."], "doubts": ["Some of these results are doubtful; see the notes after them."], "values": [{"quantity": "energy to take up the last ligand from its acid", "definition": "[the surface with 3 hfac on its Hf atom and 3 F fewer] + Hhfac → [the surface with 4 hfac on its Hf atom and 4 F fewer] + HF", "eV": {"r²SCAN+rVV10": 0.52, "HSE06-D3(BJ)": 0.82, "rev-vdW-DF2": 0.74, "RPBE": 2.08, "ωB97M-V": 0.53}, "agreement": "The 4 methods with dispersion agree on the sign, and span 0.30 eV, or 58% of r²SCAN+rVV10's value. RPBE, without dispersion, has the same sign as r²SCAN+rVV10."}, {"quantity": "energy for the atom to leave with its ligands", "definition": "[the surface with 4 hfac on its Hf atom and 4 F fewer] → [the surface without its Hf atom and 4 F] + Hf(hfac)₄", "eV": {"r²SCAN+rVV10": 2.8, "HSE06-D3(BJ)": 2.11, "rev-vdW-DF2": 1.58, "RPBE": -2.66, "ωB97M-V": 2.82}, "agreement": "The 4 methods with dispersion agree on the sign, and span 1.24 eV, or 44% of r²SCAN+rVV10's value. RPBE, without dispersion, has the opposite sign to r²SCAN+rVV10."}, {"quantity": "energy for the atom to leave as its plain halide", "definition": "[the starting surface] → [the surface without its Hf atom and 4 F] + HfF₄", "eV": {"r²SCAN+rVV10": 2.78, "HSE06-D3(BJ)": 2.59, "rev-vdW-DF2": 2.19, "RPBE": 1.03, "ωB97M-V": 2.87}, "agreement": "The 4 methods with dispersion agree on the sign, and span 0.68 eV, or 24% of r²SCAN+rVV10's value. RPBE, without dispersion, has the same sign as r²SCAN+rVV10."}, {"quantity": "energy of the whole removal from this site", "definition": "[the starting surface] + 4 Hhfac → [the surface without its Hf atom and 4 F] + Hf(hfac)₄ + 4 HF", "eV": {"r²SCAN+rVV10": 2.05, "HSE06-D3(BJ)": 2.06, "rev-vdW-DF2": 1.89, "RPBE": 2.33, "ωB97M-V": 1.89}, "agreement": "The 4 methods with dispersion agree on the sign, and span 0.17 eV, or 8% of r²SCAN+rVV10's value. RPBE, without dispersion, has the same sign as r²SCAN+rVV10."}], "notes": ["With 3 hfac, 1 of the surface's own O has changed site. That state's energy includes this, on which the methods can differ much.", "With 3 hfac, the Hf atom has moved 6.5 Å from its place in the rebuilt surface.", "With 4 hfac, 1 of the surface's own O has changed site. That state's energy includes this, on which the methods can differ much.", "With 4 hfac, the Hf atom has moved 2.4 Å from its place in the rebuilt surface, and is already partly removed."], "states": {"about": "All of these are r²SCAN+rVV10's, unless a key names another method. An atom's number is its place in the cell, and a bonded neighbour is any atom within about 1.3 times the sum of the covalent radii. A slab's gap and edges are those of the whole thin slab at its k-points, surface states and underside included, so they aren't the material's own. Where a molecule has no bound empty level, its LUMO is a state of its box. The dipole is the whole cell's, and is positive where its positive end is on top. Numbers differ from state to state. Positions are those of the reacting atom, its ligands and their bonded neighbours, or of the atoms around a vacancy, with the vacuum along +z.", "each": [{"state": "the starting surface", "formula": "Hf₃₆O₄₈F₄₈", "other_starts_relaxed_by_dft_lie_higher_by_eV": [0.22, 0.35, 0.62, 0.67, 0.68, 0.76, 0.77, 0.9, 1.19], "bonded_neighbours_Å": {"Hf112": "F127 1.88, F131 1.89, F95 1.89, F125 2.19, F130 2.20, F128 2.22"}, "bonds_that_tie_it_to_the_surface_Å": {"Hf112": [2.19, 2.2, 2.22]}, "bader_charges_e": {"Hf112": 2.85}, "gap_eV": {"r²SCAN+rVV10": 5.09, "HSE06-D3(BJ)": 6.27}, "band_edges_from_the_vacuum_eV": {"r²SCAN+rVV10": {"highest_filled": -9.91, "lowest_empty": -4.83}, "HSE06-D3(BJ)": {"highest_filled": -10.78, "lowest_empty": -4.51}}, "dipole_e_Å": -0.24, "positions_Å": "F95 0.26 -3.77 18.75; Hf112 -0.50 -2.18 18.07; F125 -1.22 -0.74 16.59; F127 -1.98 -1.86 19.19; F128 0.85 -2.43 16.33; F130 -1.84 -3.41 16.84; F131 0.70 -0.86 18.68"}, {"state": "the surface with 3 hfac on its Hf atom and 3 F fewer", "formula": "Hf₃₆C₁₅H₃O₅₄F₆₃", "other_starts_relaxed_by_dft_lie_higher_by_eV": [0.35, 0.35, 0.44, 0.51, 0.68, 1.99, 2.12, 2.16], "bonded_neighbours_Å": {"Hf111": "O130 2.11, O156 2.11, O142 2.15, O170 2.16, O144 2.20, F129 2.11, F125 2.12, F123 2.17"}, "bonds_that_tie_it_to_the_surface_Å": {"Hf111": [2.11, 2.12, 2.17]}, "ligands'_bonds_to_metal_atoms_Å": ["hfac: O130–Hf111 2.11, O142–Hf111 2.15", "hfac: O144–Hf111 2.20, O156–Hf111 2.11", "hfac: O158–Hf103 2.11, O170–Hf111 2.16"], "rise_from_its_starting_place_Å": -0.05, "bader_charges_e": {"Hf111": 2.88, "O130": -1.22, "O142": -1.2, "O144": -1.2, "O156": -1.22, "O158": -1.25, "O170": -1.23, "sum over the ligands": -2.04}, "gap_eV": {"r²SCAN+rVV10": 3.07, "HSE06-D3(BJ)": 3.9}, "dipole_e_Å": 0.9}, {"state": "the surface with 4 hfac on its Hf atom and 4 F fewer", "formula": "Hf₃₆C₂₀H₄O₅₆F₆₈", "other_starts_relaxed_by_dft_lie_higher_by_eV": [0.13, 0.88, 2.39, 2.48, 2.48, 2.74], "bonded_neighbours_Å": {"Hf111": "F126 2.10, O169 2.11, O155 2.12, O129 2.15, O143 2.18, O171 2.19, O141 2.19, O157 2.19"}, "bonds_that_tie_it_to_the_surface_Å": {"Hf111": [2.1]}, "ligands'_bonds_to_metal_atoms_Å": ["hfac: O129–Hf111 2.15, F139–Hf102 2.36, O141–Hf111 2.19", "hfac: O143–Hf111 2.18, O155–Hf111 2.12", "hfac: O157–Hf111 2.19, O169–Hf111 2.11", "hfac: O171–Hf111 2.19, O183–Hf103 2.10"], "rise_from_its_starting_place_Å": 1.03, "bader_charges_e": {"Hf111": 2.85, "O129": -1.21, "O141": -1.21, "O143": -1.2, "O155": -1.22, "O157": -1.21, "O169": -1.21, "O171": -1.22, "O183": -1.25, "sum over the ligands": -2.78}, "gap_eV": {"r²SCAN+rVV10": 2.82, "HSE06-D3(BJ)": 3.65}, "band_edges_from_the_vacuum_eV": {"r²SCAN+rVV10": {"highest_filled": -7.25, "lowest_empty": -4.43}, "HSE06-D3(BJ)": {"highest_filled": -7.74, "lowest_empty": -4.09}}, "dipole_e_Å": 0.84, "positions_Å": "Hf102 -2.46 -7.73 14.58; Hf103 -1.75 -0.36 14.65; Hf111 -1.93 -3.78 19.10; F126 -2.02 -3.62 17.01; O129 -3.94 -4.14 19.78; C130 -4.65 -5.17 19.92; C131 -5.98 -4.91 20.64; F132 -5.77 -4.18 21.74; F133 -6.58 -6.05 21.01; F134 -6.81 -4.24 19.84; C135 -4.37 -6.44 19.44; C136 -3.26 -6.62 18.62; C137 -2.94 -8.03 18.13; F138 -2.10 -8.62 18.96; F139 -2.23 -7.93 16.92; F140 -3.99 -8.79 17.92; O141 -2.43 -5.75 18.27; H142 -5.05 -7.26 19.61; O143 -3.16 -2.01 18.76; C144 -3.57 -1.12 19.54; C145 -4.72 -0.28 18.97; F146 -5.87 -0.94 19.19; F147 -4.56 -0.11 17.67; F148 -4.81 0.92 19.56; C149 -3.10 -0.85 20.83; C150 -2.12 -1.64 21.39; C151 -1.49 -1.25 22.73; F152 -0.21 -0.92 22.53; F153 -1.52 -2.28 23.59; F154 -2.11 -0.21 23.30; O155 -1.63 -2.70 20.90; H156 -3.49 0.00 21.36; O157 -1.76 -5.20 20.76; C158 -0.86 -5.98 21.16; C159 -1.26 -6.78 22.41; F160 -0.29 -7.61 22.81; F161 -2.35 -7.51 22.14; F162 -1.55 -5.96 23.42; C163 0.39 -6.17 20.58; C164 0.69 -5.50 19.40; C165 1.97 -5.83 18.65; F166 2.89 -6.41 19.42; F167 1.63 -6.68 17.66; F168 2.51 -4.74 18.11; O169 -0.04 -4.68 18.80; H170 1.10 -6.87 21.01; O171 -0.53 -2.19 18.56; C172 0.33 -1.32 18.77; C173 1.59 -1.71 19.58; F174 1.38 -2.80 20.33; F175 2.60 -1.97 18.74; F176 1.98 -0.72 20.40; C177 0.24 0.03 18.41; C178 -0.73 0.56 17.58; C179 -1.14 2.01 17.88; F180 -0.19 2.69 18.54; F181 -2.22 1.91 18.69; F182 -1.49 2.71 16.81; O183 -1.41 -0.05 16.69; H184 0.89 0.72 18.91"}, {"state": "Hhfac", "formula": "C₅H₂O₂F₆", "bonded_neighbours_Å": {"H1": "O14 1.01"}, "bader_charges_e": {"H1": 0.65, "O14": -1.16}}, {"state": "HF", "formula": "HF", "bonded_neighbours_Å": {"H1": "F2 0.92"}, "bader_charges_e": {"H1": 0.72, "F2": -0.72}}, {"state": "the surface without its Hf atom and 4 F", "formula": "Hf₃₅O₄₈F₄₄", "other_starts_relaxed_by_dft_lie_higher_by_eV": [0.29, 0.32, 0.35, 0.35, 0.69, 0.93, 1.0, 1.0, 1.02, 1.18], "bonded_neighbours_Å": {"F124": "Hf105 1.89", "F126": "Hf111 1.89", "F121": "Hf103 1.89", "Hf105": "F124 1.89, F100 2.22, O93 2.11, O110 2.14, O88 2.18, O86 2.21, O80 2.23", "F123": "Hf106 1.90", "Hf112": "F127 1.87, F116 2.10, F99 2.22, F113 2.43, O85 2.05, O110 2.12, O88 2.14", "Hf106": "F123 1.90, F119 2.18, O89 2.10, O108 2.12, O85 2.14, O91 2.23, O79 2.27"}, "gap_eV": {"r²SCAN+rVV10": 5.04, "HSE06-D3(BJ)": 6.23}, "dipole_e_Å": -0.01, "positions_Å": "Hf105 -3.50 9.35 14.50; Hf106 2.61 13.06 14.53; Hf112 -0.61 10.79 15.18; F121 -6.46 10.78 16.63; F123 2.82 12.85 16.41; F124 -3.72 9.42 16.38; F126 -7.11 7.24 16.94"}, {"state": "Hf(hfac)₄", "formula": "HfC₂₀H₄O₈F₂₄", "bonded_neighbours_Å": {"Hf1": "8 O at 2.14 to 2.18"}, "bader_charges_e": {"Hf1": 2.82, "O2": -1.21, "O14": -1.21, "O16": -1.21, "O28": -1.21, "O30": -1.21, "O42": -1.21, "O44": -1.21, "O56": -1.21}, "homo_lumo_gap_eV": {"r²SCAN+rVV10": 3.03, "HSE06-D3(BJ)": 3.87}, "positions_Å": "Hf1 10.50 10.59 11.05; O2 10.98 11.25 9.06; C3 10.58 12.19 8.31; C4 11.46 12.40 7.08; F5 11.48 11.29 6.33; F6 12.71 12.67 7.45; F7 11.02 13.41 6.31; C8 9.46 12.98 8.52; C9 8.63 12.72 9.60; C10 7.36 13.55 9.81; F11 6.29 12.75 9.90; F12 7.15 14.42 8.83; F13 7.46 14.23 10.96; O14 8.81 11.84 10.49; H15 9.20 13.76 7.81; O16 12.65 10.56 11.10; C17 13.51 9.81 10.58; C18 14.95 10.22 10.93; F19 15.86 9.42 10.38; F20 15.12 10.20 12.26; F21 15.18 11.47 10.50; C22 13.30 8.70 9.77; C23 12.00 8.29 9.46; C24 11.79 7.05 8.59; F25 11.10 6.13 9.29; F26 12.94 6.49 8.19; F27 11.08 7.37 7.51; O28 10.93 8.83 9.84; H29 14.14 8.14 9.39; O30 8.74 9.37 11.09; C31 8.42 8.32 11.71; C32 7.01 7.81 11.37; F33 6.70 6.69 12.02; F34 6.93 7.57 10.05; F35 6.11 8.75 11.68; C36 9.19 7.62 12.63; C37 10.48 8.05 12.95; C38 11.32 7.25 13.96; F39 12.44 6.82 13.36; F40 10.67 6.18 14.44; F41 11.67 8.03 14.98; O42 11.08 9.05 12.49; H43 8.80 6.73 13.10; O44 11.18 12.63 11.40; C45 10.82 13.55 12.17; C46 11.42 14.92 11.81; F47 10.98 15.29 10.60; F48 11.08 15.87 12.69; F49 12.75 14.84 11.76; C50 9.95 13.44 13.25; C51 9.45 12.19 13.58; C52 8.55 12.02 14.82; F53 8.34 13.18 15.45; F54 9.13 11.18 15.68; F55 7.37 11.52 14.46; O56 9.66 11.11 12.97; H57 9.70 14.30 13.84"}, {"state": "HfF₄", "formula": "HfF₄", "bonded_neighbours_Å": {"Hf1": "F5 1.89, F2 1.89, F4 1.89, F3 1.89"}, "bader_charges_e": {"Hf1": 2.78, "F5": -0.69}}]}, "notes_on_the_results": {"doubts": ["In the surface with 3 hfac on its Hf atom and 3 F fewer the ligands come within 2.4 Å of their periodic images, so its energy is that of a crowded layer.", "In the surface with 4 hfac on its Hf atom and 4 F fewer the ligands come within 2.6 Å of their periodic images, so its energy is that of a crowded layer."]}, "run_times": ["r²SCAN+rVV10 relaxation in our DFT code, with the learned potential PET-MAD choosing the steps, 60 runs (127 to 184 atoms): 49 to 982 s each on 16 vCPUs (AMD EPYC, AMD EPYC 9755, Intel Xeon).", "r²SCAN+rVV10 single point in our DFT code, with a search for lower electronic states, 60 runs (127 to 184 atoms): 107 to 796 s each on 16 vCPUs (AMD EPYC, AMD EPYC 9755, Intel Xeon).", "search for low forms with the learned potential PET-MAD and D3(BJ), 18 runs (127 to 184 atoms): 1,210 to 7,821 s each on 16 vCPUs (AMD EPYC, Intel Xeon).", "search for low forms with the learned potential PET-MAD and D3(BJ), 2 runs (132 atoms): 2,645 to 3,143 s each on 32 vCPUs (AMD EPYC).", "rev-vdW-DF2 single point in our DFT code, with a search for lower electronic states, 5 runs (127 to 184 atoms): 71 to 304 s each on 16 vCPUs (AMD EPYC, AMD EPYC 9755).", "RPBE single point in our DFT code, with a search for lower electronic states, 5 runs (127 to 184 atoms): 51 to 156 s each on 16 vCPUs (AMD EPYC, AMD EPYC 9755).", "HSE06-D3(BJ) single point in our DFT code, with a search for lower electronic states, 4 runs (127 to 171 atoms): 23 to 35 s each on one H100.", "ωB97M-V single point in our DFT code, with a search for lower electronic states, 4 runs (127 to 171 atoms): 56 to 64 s each on one H100.", "HSE06-D3(BJ) single point in our DFT code, with a search for lower electronic states (184 atoms): 977 s on 16 vCPUs (AMD EPYC).", "ωB97M-V single point in our DFT code, with a search for lower electronic states (184 atoms): 4,672 s on 16 vCPUs (Intel Xeon).", "search for a molecule's low forms with the learned potential OrbMol-v2, 4 runs (2 to 57 atoms): 16 to 1,198 s each on 8 vCPUs (AMD EPYC, Intel Xeon).", "r²SCAN+rVV10 relaxation of a molecule in our DFT code, with the learned potential OrbMol-v2 choosing the steps, 4 runs (2 to 57 atoms): 12 to 90 s each on 16 vCPUs (AMD EPYC).", "r²SCAN+rVV10 single point of a molecule in our DFT code, with a search for lower electronic states, 2 runs (15 to 57 atoms): 29 to 119 s each on 16 vCPUs (AMD EPYC).", "rev-vdW-DF2 single point of a molecule in our DFT code, with a search for lower electronic states, 2 runs (15 to 57 atoms): 20 to 66 s each on 16 vCPUs (AMD EPYC).", "RPBE single point of a molecule in our DFT code, with a search for lower electronic states, 2 runs (15 to 57 atoms): 13 to 42 s each on 16 vCPUs (AMD EPYC).", "HSE06-D3(BJ) single point of a molecule in our DFT code, with a search for lower electronic states, 3 runs (5 to 57 atoms): 11 to 21 s each on one H200.", "ωB97M-V single point of a molecule in our DFT code, with a search for lower electronic states (15 atoms): 22 s on one H200.", "r²SCAN+rVV10 single point of a molecule in our DFT code, with a search for lower electronic states, 2 runs (2 to 5 atoms): 32 to 57 s each on 8 vCPUs (AMD EPYC).", "rev-vdW-DF2 single point of a molecule in our DFT code, with a search for lower electronic states, 2 runs (2 to 5 atoms): 18 to 22 s each on 8 vCPUs (AMD EPYC).", "RPBE single point of a molecule in our DFT code, with a search for lower electronic states, 2 runs (2 to 5 atoms): 9 to 11 s each on 8 vCPUs (AMD EPYC).", "HSE06-D3(BJ) single point of a molecule in our DFT code, with a search for lower electronic states (2 atoms): 19 s on 8 vCPUs (AMD EPYC).", "ωB97M-V single point of a molecule in our DFT code, with a search for lower electronic states (2 atoms): 66 s on 8 vCPUs (AMD EPYC).", "ωB97M-V single point of a molecule in our DFT code, with a search for lower electronic states, 2 runs (5 to 57 atoms): 17 to 55 s each on one H100."]}